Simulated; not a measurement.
{"film": "MoSi2", "face": "tetragonal MoSi₂(112)", "precursor": "MoF5", "co_reactants": ["Si3H8"], "about": "A calculated cycle of thermal atomic layer deposition (ALD), in growth on one face of the film itself, so it says nothing of nucleation on another material. Its values are calculated, and use a measurement only where they say so. The precursor and the process may never have been tried, and volatility wasn't calculated. * marks an adsorbed species, (g) a gas and (s) a solid. Formulas show which atoms are joined, and no multiple bonds.", "caveat": "In rev-vdW-DF2's tests of this slab with Cl, CO and an adatom, a finer k-mesh than the energies' moved an energy of adsorption by up to 0.02 eV (1.8%), a wider cell (where the site was the same) by 0.03 eV (2.3%), and more held layers by 0.09 eV (7.4%), where the percentages are of those energies' mean size. Its outer atoms shift off their symmetric places, in patterns that lie within 0.02 eV a cell of one another. The film is taken to be this form of the crystal, though it may grow in another, or be amorphous.", "series": ["Thermal ALD on tetragonal MoSi₂(112) with Si3H8, in which the metal's precursor changes", "Thermal ALD on tetragonal MoSi₂(112) from MoF5, in which the co-reactant changes", "Thermal ALD from MoF5 and Si3H8, in which the film or its face changes"], "conditions": "MoF5 at 10 Pa for 2 s, then Si3H8 at 100 Pa for 10 s, each followed by 5 s in vacuum. Single MoF5 units are in equilibrium with larger molecules, which are taken to land as such units with no barrier.", "method": {"slab": "The slab was cut from the crystal at rev-vdW-DF2's lattice (a = 3.215, c = 7.867 Å), and is 8.3 Å thick, with its lowest 57% of atoms held and Si outermost. In rev-vdW-DF2 it had the lowest surface energy of 19 endings of 9 low-index faces that aren't polar, each in its smallest cell, at chemical potentials midway between those of the film's equilibria with its two neighbouring solids.", "dft": "Plane-wave PAW DFT in our DFT code. Each adsorbed fragment and each step was calculated alone on a slab about 11 to 14 Å wide. Learned potentials proposed poses and paths, and rev-vdW-DF2 gave the structures and the adsorbates' harmonic vibrations. r²SCAN+rVV10, optB88-vdW and RPBE are single points on those. optB88-vdW is close kin to rev-vdW-DF2, so their agreement shows little. RPBE has no dispersion, and can leave a molecule unbound on those structures, which acts as a false barrier to its landing, so its kinetics means little for bulky precursors.", "network": "The steps were listed by rule: the loss of each ligand, the scissions of small fragments, chosen transfers of H and of ligands, and the ways to volatile products. A step outside that list may be faster. A metal complex or silane that any of our cycles doses is taken only in the pose in which it lands, even where a step makes it on the face. Some have a form that is lower by 0.2 to about 2 eV, so such a step can be far too slow.", "rates": "Harmonic transition-state theory, on the adsorbates' own modes less a saddle's lowest, with those under 50 cm⁻¹ raised to that, and ideal gases with their full entropy. There's no tunnelling, and equivalent paths count once. Diffusion and a molecule's landing in its adsorbed state are assumed to have no barrier. An atom joins or leaves a solid, with no barrier, as a bare adatom. On a flat face a lone one usually lies well above the solid, so the last ligand may leave more easily at a real step or island. A metal atom can also do so with one of the face's O, as at a kink, and in a further run with one halogen. Either can give etching, which may or may not be real. Where DFT's layers of a compound film's own elements, or of Al or Zn, gather into islands, atoms also pass straight between those and the solids, which can speed etching as well as growth, though a step's values are a lone adatom's. Other atoms first have to leave theirs.", "simulation": "Our own mean-field rate equations, with 15 sites a nm² and nothing fitted to measurements, ran from the clean face for up to 100 cycles. Residues can go on building up for thousands, so even a growth that isn't marked as still changing may later fall, or stop. By-products never return, one with a metal, Si or B but no C or H leaves no faster than its vapour pressure in that functional allows (where it isn't also a reactant, and the calculated solids and 100 Pa of O2 can make it up; RPBE's is often many powers of ten above the others', and can give false etching), and the face keeps its structure. In a cycle, residues stay on top and block the face, and a solid that their chemical potentials favour is only noted. The precursor was also run by itself, on the steps that all its cycles on this face share, and once more with its metal's carbides, nitrides, oxides and phosphides free to grow and one atomic layer of the film within reach. Any carbon of its own can also become graphite, with no barrier, in a third such run, and in no other. In those three its own O, and its N except on a nitride, are crowded as its other fragments are. No other solid has a surface of its own, so the model can miss the growth of an oxide that ends a real window. The cycles ended sooner only where they repeated exactly, or were very slow to integrate. Any others are marked as still changing if their deposit varied by over 5% plus 0.005 atoms a nm² in the last 30, unless they swing. A swing's mean can depend on the time steps. The metal and each calculated compound of the film's two elements can grow, with no barrier to nucleation or to mixing, though a bare metal atom reaches a compound only through its pure solid, and one atomic layer of the earlier film can react in each cycle, or in the whole of a reactant's run by itself. Many windows rest on that depth. Si or B that nothing takes up stays adsorbed, so its dose limits itself by assumption. Bare foreign adatoms that are under 1e-20 a site name no solid, unless the face also holds islands of them, or bare carbon chains.", "crowding": "A fragment's binding weakens as in DFT's layers of it, or of one with the same two or more atoms other than H, and steeply beyond the densest, which a small cell can make too sharp for a large ligand. Any other, and NH3, is raised by the layer's spreading pressure times its van der Waals footprint, and if it's volatile by at most its binding. Any attraction in DFT's layers is left out, unless single atoms gather into islands. A gas with a calculated vapour pressure counts as volatile above 1e-4 Pa, a sharp switch that can itself start or stop the growth. Only this cycle's own layers lend their curves, so another cycle on this face may crowd the same fragment differently. A molecule that may lie on top of the layer takes almost no room, so one that evaporates slowly can pile up past a layer. A metal complex's saddle is raised as its reactants are, and any other by the mean of its two sides. There are no hydrogen bonds between unlike species, so NH3 and H2O are hindered too much. In 5678 of our rev-vdW-DF2 calculations of a fragment or a saddle in a layer of another, made after this rule was chosen, the mean rise was 0.52 eV, and 0.80 eV by this rule, whose mean error was 0.50 eV (77% of the rises' mean size). 40% of those layers were of O, CO, Cl or F, and 75% on pure metals. A full layer can jam, since a step's products need their whole size in it, which can give a false lack of growth. Growth can be very sensitive to those sizes: making one residue 7% smaller cut one cycle's a hundredfold, and giving fragments that differ only in H their own sizes, in place of one, moved some onsets by over 200 K, in several functionals alike. The model also assumes that H crowds only H, that bare metal atoms crowd only each other, that a co-reactant's own O, N, halogen, Si, B, Al or Zn species crowd only each other (but for O beside a halide or oxide precursor), and that all the rest crowd each other. In DFT's layers those groups do crowd each other. The assumption stands in for a real layer's defects and for reactions on top of it, so the groups' amounts can add up to more than a real face holds. One further run has a single group."}, "checks_against_measurements": ["This model missed our pass mark against published processes (70% of each outcome right, and temperatures within 50 K, better than guessing their median and 75% in order). So did an earlier version, whose cases guided its changes. It ran at its own doses, on flat faces, and is fitted to no case, but wasn't built blind to any. Growth counted, self-limited or not, at any temperature that the paper tried, unless one foreign solid stayed favoured. The figures are rev-vdW-DF2's. Its new cases are too few for a pass. Of 6 processes that grew the metal, it grew it in 3, but all of those are just old cases with one more dose. In 6 that grew an oxide or a nitride, it grew no metal, but nothing else either. For 7 precursors, its temperatures of decomposition were a mean 219 K from the published ones (42% of the absolute temperature; +162 K with its sign), or 120 K (23%; +40 K) if their carbon can become graphite, against 85 K for guessing their median. Many of the published ones are only upper bounds, and one is disputed. On the old cases, which are no test of the changes, it grew the metal in 19 of the 24 that did (RPBE in 4, and rev-vdW-DF2 in 2 if every adsorbate crowds every other), and wrongly in 3 of the 11 that didn't. It was off by 78 K (16%; +58 K) in 18 lowest reported temperatures of growth, against 47 K for guessing, and by 267 K (50%; +255 K) in 8 of decomposition, or 126 K (24%; +37 K) with graphite, against 86 K. Temperatures outside 50 to 650 °C count as those ends, and without graphite 9 of the 15 precursors didn't decompose below 650 °C. Most of the processes that grew the metal burn the ligands of Ru, Rh or Ir, and none confirms the model's growth from a chloride, or of a silicide or an aluminide.", "Against the tabulated enthalpies of 26 whole reactions of 12 precursors (halides, carbonyls and RuO₄), for each molecule of precursor, the mean absolute error was 1.57 eV (47% of the mean size) in rev-vdW-DF2, 1.59 (47%) in r²SCAN+rVV10, 1.94 (57%) in optB88-vdW and 1.76 (52%) in RPBE. Every one was too far uphill in every method, so the methods' spread doesn't show this error. VASP repeated three of them in all but RPBE, and was a further 0.05 to 0.36 eV uphill (2% to 13% of the error). In rev-vdW-DF2, 93 differences between them of over 0.3 eV (5.1 on average) were 15% off, and 95% had the right sign. So rev-vdW-DF2 missed our pass mark (0.5 eV and 15%). For 3 that burn two precursors' ligands, the mean absolute error was 5.53 eV (8.9% of the mean size) in rev-vdW-DF2, 4.46 (7.1%) in r²SCAN+rVV10, 5.67 (9.1%) in optB88-vdW and 4.88 (7.8%) in RPBE. So rev-vdW-DF2 missed our pass mark (the same).", "Against 15 barriers of small molecules on Ru, Rh, Ir and NiAl, derived from measurements (three are those of functionals that match molecular beams, one of them RPBE), the mean absolute error was 0.41 eV (46% of the mean size) in rev-vdW-DF2, 0.50 (55%) in r²SCAN+rVV10, 0.35 (39%) in optB88-vdW and 0.16 (18%) in RPBE. On average rev-vdW-DF2 put the 7 from the gas 0.56 eV (77%) too low, the 5 splittings on the surface 0.29 eV (31%) too low and the 3 recombinations 0.28 eV (22%) too high. In rev-vdW-DF2, 29 differences between them of over 0.2 eV (0.87 on average) were 58% off, and 86% had the right sign. So rev-vdW-DF2 missed our pass mark (0.2 eV and 25%, with differences under 50% off and 85% right in sign). RPBE met it. Trends between faces are barely tested. No measured case had a halogen, a precursor or a large ligand, or was on Mo or a silicide.", "Against 9 binding energies of H, O and small molecules on Ru, Rh and Ir, derived from measurements, the mean absolute error was 0.33 eV (29% of the mean size) in rev-vdW-DF2, 0.49 (43%) in r²SCAN+rVV10, 0.33 (29%) in optB88-vdW and 0.29 (25%) in RPBE. In rev-vdW-DF2, all of them were too strong. RPBE's error is mostly that of NH₃ and two alkanes, which it binds too weakly or not at all. In rev-vdW-DF2, 7 differences between them of over 0.2 eV (0.61 on average) were 25% off, and 100% had the right sign. So rev-vdW-DF2 missed our pass mark (0.2 eV and 25%, with differences under 50% off and 85% right in sign). Trends between faces are barely tested. No measured case had a halogen, a precursor or a large ligand, or was on Mo or a compound."], "this_network": {"fragments": 33, "steps": {"with a saddle": 39, "with no saddle on their lowest proposed path": 3, "with an estimated top": 2, "dropped, since a fragment of theirs falls apart by itself": 1}, "layers": 7}, "how_steps_are_given": "Each functional's list is the reaction energy and the barrier (electronic, in eV), and log10 of the rate constant per second at 200, 300 and 400 °C. All are for the bare face, and count from reactants that lie apart, so crowding changes them. A rate is the constant times each reactant's coverage, and a landing's is for one site at its dose's pressure. The bonds and the prefactor are rev-vdW-DF2's, and the prefactor goes with the electronic barrier at 300 °C. The lists of fastest steps rank only scissions, chosen transfers and desorption, and not additions or most other reverse steps, which may be faster.", "cycle": {"simulation": "rev-vdW-DF2's at 50 °C", "outcome": "unlimited growth, off the film's composition", "its last cycle's balance for each Mo atom, to two figures, without traces but with side reactions, which an endless supply of gas can make huge": "1.1 [MoF5]2(g) + 3.7 MoF5(g) → Mo(s) + 5 MoF6(g)", "doubt": "For its gases to leave at 50 °C, the model's crowding has to weaken their binding: MoF6's by at least 1.4 eV. On a real face they may stay, or react in another way.", "route": "One closed route along that cycle's net flows, for one unit of Mo. Others run beside it, so its net reaction needn't be the balance. On balance this route takes up no Si3H8.", "net": {"reaction": "3 [MoF5]2(g) → Mo(s) + 5 MoF6(g)", "electronic energy, and free energy at 200, 300 and 400 °C with each gas at 1 bar, in eV": {"rev-vdW-DF2": [-0.24, -1.09, -1.23, -1.37], "r²SCAN+rVV10": [1.46, 0.62, 0.47, 0.33], "optB88-vdW": [0.3, -0.54, -0.69, -0.83], "RPBE": [-0.28, -1.12, -1.27, -1.41]}, "agreement": "The functionals disagree on the sign at 300 °C, where they differ by up to 1.74 eV, or 190% of its mean size.", "by_other_methods": {"about": "Enthalpy at 298 K, partly from measurement. The gases and the solid's free atoms are in each method, in Gaussians, with rev-vdW-DF2's vibrations. The atoms condense by their elements' measured enthalpies of sublimation (CRC Handbook, 2000), and a compound forms from its elements in rev-vdW-DF2. It has no spin–orbit coupling, whose lowering of a heavy atom would put deposition further downhill. No rate or simulation uses it. Against the tabulated enthalpies of 12 reductions of gaseous halides and oxides by H₂, the mean absolute error was 0.46 eV (20% of the mean size) in ωB97M-V, 0.55 (23%) in ωB97M(2) and 0.35 (15%) in CCSD(T). So ωB97M-V missed our pass mark (0.5 eV and 15%). On the 26 reactions by which the slabs' methods were checked, the mean absolute error was 0.72 eV (21% of the mean size) in ωB97M-V, 0.85 (25%) in ωB97M(2) and 0.32 (9.4%) in CCSD(T). On the 3 that burn ligands, the mean absolute error was 1.68 eV (2.7% of the mean size) in ωB97M-V, 1.68 (2.7%) in ωB97M(2) and 0.32 (2.1%) in CCSD(T) (on the 1 that gave a value). No scored case had Rh or Ir.", "enthalpy_at_25_°C_eV": {"CCSD(T)": 2.92, "ωB97M-V": 3.06, "ωB97M(2)": 2.49}}}, "doses": [{"dose": "MoF5", "sum": "3 [MoF5]2(g) → Mo(s) + 5 MoF6(g)", "steps": [{"step": "[MoF5]2(g) → 2 MoF5*", "times": "3", "rev-vdW-DF2": [-4.43, 0.0, 0.2, -1.7, -3.0], "r²SCAN+rVV10": [-5.47, 0.0, 2.9, 0.8, -0.9], "optB88-vdW": [-4.58, 0.0, 1.1, -0.9, -2.3], "RPBE": [-3.0, 0.0, -6.3, -7.0, -7.5]}, {"step": "MoF5* → MoF4* + F*", "note": "In DFT further bonds parted beyond its top.", "rev-vdW-DF2": [-0.96, 0.16, 10.9, 11.2, 11.4], "r²SCAN+rVV10": [-0.97, 0.27, 9.8, 10.3, 10.6], "optB88-vdW": [-0.94, 0.16, 10.9, 11.2, 11.4], "RPBE": [-1.08, 0.19, 10.5, 10.9, 11.1], "bonds_at_the_saddle": "Mo–F 2.96 Å", "log10_prefactor": 12.6}, {"step": "MoF4* → MoF3* + F*", "rev-vdW-DF2": [-1.14, 0.09, 11.4, 11.6, 11.7], "r²SCAN+rVV10": [-0.86, 0.23, 9.9, 10.3, 10.6], "optB88-vdW": [-1.03, 0.1, 11.3, 11.5, 11.6], "RPBE": [-1.03, 0.24, 9.8, 10.3, 10.6], "bonds_at_the_saddle": "Mo–F 2.27 Å", "log10_prefactor": 12.3}, {"step": "MoF3* → MoF2* + F*", "note": "In DFT further bonds parted beyond its top.", "rev-vdW-DF2": [-0.35, 0.06, 12.3, 12.5, 12.5], "r²SCAN+rVV10": [-0.31, 0.1, 12.0, 12.1, 12.3], "optB88-vdW": [-0.5, 0.04, 12.5, 12.6, 12.7], "RPBE": [-0.39, 0.02, 12.8, 12.8, 12.8], "bonds_at_the_saddle": "Mo–F 2.65 Å", "log10_prefactor": 13.0}, {"step": "MoF2* → MoF* + F*", "note": "Its lowest proposed path had no saddle. Any further barrier is the height of a pose on that path over the lowest one.", "rev-vdW-DF2": [-2.16, 0.0, 13.0, 13.1, 13.1], "r²SCAN+rVV10": [-2.35, 0.0, 13.0, 13.1, 13.1], "optB88-vdW": [-2.0, 0.0, 13.0, 13.1, 13.1], "RPBE": [-2.42, 0.0, 13.0, 13.1, 13.1], "log10_prefactor": 13.1}, {"step": "MoF* → Mo* + F*", "rev-vdW-DF2": [0.08, 0.64, 5.5, 6.7, 7.5], "r²SCAN+rVV10": [0.02, 0.63, 5.7, 6.8, 7.6], "optB88-vdW": [0.08, 0.65, 5.4, 6.6, 7.4], "RPBE": [0.11, 0.72, 4.7, 6.0, 6.9], "bonds_at_the_saddle": "Mo–F 2.05 Å", "log10_prefactor": 12.3}, {"step": "MoF5* + F* → MoF6*", "times": "5", "rev-vdW-DF2": [1.19, -2.5, 0.3, 2.4], "r²SCAN+rVV10": [1.44, 1.87, -6.2, -2.7, -0.2], "optB88-vdW": [1.14, 1.49, -2.1, 0.6, 2.6], "RPBE": [0.88, 1.28, 0.1, 2.5, 4.2], "bonds_at_the_saddle": "Mo–F 3.31 Å", "log10_prefactor": 13.8}, {"step": "MoF6* → MoF6(g)", "times": "5", "rev-vdW-DF2": [2.46, 2.46, -10.7, -6.3, -3.2], "r²SCAN+rVV10": [3.16, 3.16, -18.1, -12.4, -8.4], "optB88-vdW": [2.69, 2.69, -13.1, -8.3, -4.9], "RPBE": [1.92, 1.92, -4.9, -1.5, 0.8], "log10_prefactor": 15.3}, {"step": "Mo* → Mo(s)", "reaction_energy_eV": {"rev-vdW-DF2": -0.7, "r²SCAN+rVV10": -0.64, "optB88-vdW": -0.71, "RPBE": -0.48}}]}]}, "competing_reactions": {"fastest_steps_of_each_reactant_and_ligand": {"MoF5*": [{"step": "MoF5* → MoF4* + F*", "values": "as above"}, {"step": "MoF5* + Si* → MoF4* + SiF*", "note": "In DFT further bonds parted beyond its top.", "rev-vdW-DF2": [-0.33, 7.4, 8.5, 9.2], "r²SCAN+rVV10": [-0.37, 0.97, 3.0, 4.8, 6.1], "optB88-vdW": [-0.29, 0.57, 7.3, 8.3, 9.1], "RPBE": [-0.42, 0.65, 6.4, 7.6, 8.5], "bonds_at_the_saddle": "Mo–F 2.06 Å, F–Si 2.10 Å", "log10_prefactor": 13.3}, {"step": "MoF5* + SiH3* → MoF4* + SiH3F*", "note": "Its lowest proposed path had no saddle. Any further barrier is the height of a pose on that path over the lowest one. In DFT further bonds parted beyond its top.", "rev-vdW-DF2": [0.16, 0.47, 6.8, 7.6, 8.2], "r²SCAN+rVV10": [0.3, 0.84, 2.8, 4.3, 5.4], "optB88-vdW": [0.18, 0.62, 5.1, 6.3, 7.0], "RPBE": [0.08, 0.67, 4.6, 5.8, 6.7], "log10_prefactor": 11.7}, {"step": "MoF5* → MoF5(g)", "rev-vdW-DF2": [2.75, 2.75, -10.2, -5.3, -1.9], "r²SCAN+rVV10": [3.41, 3.41, -17.3, -11.1, -6.8], "optB88-vdW": [2.87, 2.87, -11.5, -6.4, -2.8], "RPBE": [1.73, 1.73, 0.6, 3.7, 5.8], "log10_prefactor": 18.9}], "Si3H8*": [{"step": "Si3H8* → Si3H8(g)", "rev-vdW-DF2": [11.2, 12.0, 12.6], "r²SCAN+rVV10": [0.53, 0.53, 11.4, 12.2, 12.7], "optB88-vdW": [0.64, 0.64, 10.1, 11.2, 11.8], "RPBE": [-0.28, 0.0, 13.0, 13.1, 13.1], "log10_prefactor": 16.8}, {"step": "Si3H8* → SiH3SiH2SiH2* + H*", "rev-vdW-DF2": [-1.16, 0.3, 9.2, 9.6, 9.9], "r²SCAN+rVV10": [-1.33, 0.32, 9.0, 9.4, 9.8], "optB88-vdW": [-1.14, 0.39, 8.3, 8.8, 9.2], "RPBE": [-1.14, 0.46, 7.5, 8.2, 8.7], "bonds_at_the_saddle": "Si–H 1.66 Å", "log10_prefactor": 12.3}, {"step": "Si3H8* → SiH3SiHSiH3* + H*", "rev-vdW-DF2": [-1.22, 0.38, 8.6, 9.2, 9.6], "r²SCAN+rVV10": [-1.37, 0.33, 9.1, 9.6, 10.0], "optB88-vdW": [-1.2, 0.46, 7.7, 8.5, 9.0], "RPBE": [-1.22, 0.43, 8.1, 8.8, 9.3], "bonds_at_the_saddle": "Si–H 1.67 Å", "log10_prefactor": 12.6}]}, "the_precursor_alone": {"about": "One dose and purge of the precursor on the clean face at 400 °C, in rev-vdW-DF2's simulation.", "gases_given_off_less_taken_up_per_nm2": {"MoF5(g)": -7600, "MoF6(g)": 3900, "MoF4(g)": 3600, "SiF4(g)": 7.9, "MoF3(g)": 0.17}, "left_on_each_nm2": {"F*": 13}, "one_of_its_routes": "MoF5(g) → 1/2 MoF6(g) + 1/2 MoF4(g)", "steps": [{"step": "MoF5(g) → MoF5*", "rev-vdW-DF2": [-2.75, 0.0, 3.8, 3.7, 3.7], "r²SCAN+rVV10": [-3.41, 0.0, 3.6, 3.7, 3.7], "optB88-vdW": [-2.87, 0.0, 3.8, 3.7, 3.7], "RPBE": [-1.73, 0.0, 3.8, 3.7, 3.7]}, {"step": "MoF5* → MoF4* + F*", "times": "1/2", "values": "as above"}, {"step": "MoF5* + F* → MoF6*", "times": "1/2", "values": "as above"}, {"step": "MoF6* → MoF6(g)", "times": "1/2", "values": "as above"}, {"step": "MoF4* → MoF4(g)", "times": "1/2", "rev-vdW-DF2": [2.98, 2.98, -12.3, -7.0, -3.2], "r²SCAN+rVV10": [3.36, 3.36, -16.3, -10.3, -6.1], "optB88-vdW": [3.02, 3.02, -12.7, -7.3, -3.5], "RPBE": [1.91, 1.91, -0.9, 2.4, 4.8], "log10_prefactor": 19.2}]}, "by_thermodynamics": {"about": "Each reactant's most favourable overall reaction by itself or with the film, whatever its rate, among the calculated solids and this network's gases, by rev-vdW-DF2's free energy at 300 °C.", "MoF5": {"reaction": "1.321 MoSi2(s) + MoF5(g) → 0.4643 Mo5Si3(s) + 5/4 SiF4(g)", "electronic energy, and free energy at 200, 300 and 400 °C with each gas at 1 bar, in eV": {"rev-vdW-DF2": [-5.12, -5.05, -5.04, -5.03], "r²SCAN+rVV10": [-5.42, -5.34, -5.33, -5.32], "optB88-vdW": [-5.24, -5.17, -5.16, -5.15], "RPBE": [-4.7, -4.63, -4.62, -4.61]}, "agreement": "The functionals agree on the sign at 300 °C, where they differ by up to 0.71 eV, or 14% of its mean size."}, "Si3H8": {"reaction": "Si3H8(g) → 3 Si(s) + 4 H2(g)", "electronic energy, and free energy at 200, 300 and 400 °C with each gas at 1 bar, in eV": {"rev-vdW-DF2": [-0.87, -2.29, -2.55, -2.82], "r²SCAN+rVV10": [-0.72, -2.15, -2.41, -2.68], "optB88-vdW": [-0.78, -2.2, -2.47, -2.74], "RPBE": [-0.21, -1.63, -1.89, -2.16]}, "agreement": "The functionals agree on the sign at 300 °C, where they differ by up to 0.66 eV, or 28% of its mean size."}}, "decomposition_in_the_gas": {"method": "Single points in Gaussian bases in our DFT code, on PBE0-D3(BJ) structures, for the single steps that a search with the learned potential OrbMol-v2 found likeliest. Saddles have transition-state theory's rates, and bonds that break without one a ceiling, from rejoining at every collision. The rates are for 10 Pa of the vapour in 100 Pa of N2, and are forward ones alone, so less is lost where the products rejoin. Surfaces, chains and routes of several steps aren't counted, and can be far faster. Against 5 measured rates of silanes' and aluminium alkyls' eliminations at high pressure, the rates were off by a mean factor of 18.1 in ωB97M-V, 19.8 in PBE0-D3(BJ) and 86.0 in r²SCAN-D4. As free-energy barriers, in ωB97M-V, 8 differences between them of over 0.2 eV (0.68 on average) were 29% off, and 100% had the right sign. So ωB97M-V missed our pass mark (tenfold, with differences under 50% off and 85% right in sign). No transition metal's rate was checked, nor the slowing at low pressure. These rates aren't in the simulation.", "MoF5": {"fastest_at_400_°C": "MoF5 → MoF4 + F", "log10 of a ceiling on the calculated channels' forward rate per second at 200, 300 and 400 °C": {"ωB97M-V": [-25.5, -18.1, -12.9], "PBE0-D3(BJ)": [-25.1, -17.8, -12.7], "r²SCAN-D4": [-29.7, -21.5, -15.8], "ωB97M(2)": [-26.7, -18.9, -13.6], "CCSD(T)": [-25.3, -17.9, -12.8]}, "notes_on_the_results": {"doubts": ["The splitting of Mo2F10 or Mo3F15 isn't counted as decomposition. In ωB97M-V, 0.483% of the formula units in 10 Pa are single MoF5 at 100 °C, and 100% at 400 °C. The total lacks their reactions with each other, and the oligomers' own channels."]}}, "Si3H8": {"fastest_at_400_°C": "Si3H8 → SiH3SiH + SiH4", "log10 of a ceiling on the calculated channels' forward rate per second at 200, 300 and 400 °C": {"ωB97M-V": [-6.4, -2.3, 0.6], "PBE0-D3(BJ)": [-8.8, -4.2, -1.2], "r²SCAN-D4": [-8.9, -4.2, -1.1], "ωB97M(2)": [-6.9, -2.7, 0.2], "CCSD(T)": [-7.0, -2.7, 0.2]}}}}, "simulated_growth": {"about": "Simulated every 25 °C. Growth is the metal's atoms a nm² in the last cycle, and counts from 0.15. It's unlimited, as in chemical vapour deposition, if it's over 30 or if a dose of the precursor by itself still deposits over a quarter as much after 200 to 1,900 s of it, on the shared steps, which lack any traps or routes that this cycle's add. That deposit may then still be changing, by tenfold or more. What one reactant deposits otherwise is named at about that share, and etching is a net loss of the metal. Such rates assume an endless supply of gas. Self-limited growth needn't be saturated, since the cycle may clear the residues that stop a reactant by itself. A window is where growth is self-limited, the metal's share of the deposit is within 9 at.% of the film's, the precursor doesn't go on depositing with its residues, and no foreign solid is named. One is named only if it's favoured at the end of every dose (in unlimited growth, of the precursor's), among the elements and the incomplete set of compounds, nearly all binary, that were calculated. The face also has to hold over one atom a nm² of each of its foreign elements, even if only in whole ligands, so a solid may be favoured within a window too. Of several, the one that gains most for each of its atoms is named, though another may be more stable. Where the cycles swing, and no solid passes that test in all of them, one that passes it in over half of them is named. All four functionals put every checked deposition from a halide, a carbonyl or RuO4 too far uphill, by about half of its enthalpy's mean size, so a lack of growth, or etching, may be false even where they agree.", "doubt": "Any metal from the precursor by itself grows at this compound face's rates, though it would soon cover the face, so such growth may be false. MoF4 leaves as fast as its vapour pressure in the model allows at 100 to 175 °C in rev-vdW-DF2; 200 to 275 °C in r²SCAN+rVV10; 150 to 275 °C in optB88-vdW. That rate is an upper bound, and the pressure can be several powers of ten off, so any etching, onset or end of growth there is unsure. Growth counts as self-limited at 550 to 650 °C in rev-vdW-DF2; 275 to 650 °C in r²SCAN+rVV10; 325 to 650 °C in optB88-vdW, though it's unlimited at a lower temperature. Only thresholds tell the two apart, so it may still rise in step with the dose. At 275 °C in r²SCAN+rVV10 the cycles don't settle, but swing, and their mean is given. Such swings need the model's uniform layer, and may not be real. In rev-vdW-DF2 at 400 °C a dose converts or removes nearly all of the main solid in the one layer within reach, so with a deeper reach it might go on. Near or below the simulated amounts of F* and Si*, DFT's layers rebuild the face or react, so their saturation is unsure, and a real face may go on reacting.", "rev-vdW-DF2": {"°C": [100, 150, 200, 250, 300, 350, 400], "Mo in a cycle": [2100, 3100, 2000, 1200, 670, 270, 68], "Si in a cycle": [0, 0, 0.26, 210, 1300, 540, 140], "Mo from the precursor alone": [2100, 3100, 2000, 1200, 660, 260, 58]}, "r²SCAN+rVV10": {"outcomes": {"50 to 100 °C": "no growth of MoSi2", "125 to 250 °C": "unlimited growth, off the film's composition", "300 to 650 °C": "self-limited growth; a dose converts or removes nearly all of the main solid within reach, so the amounts may depend on that assumed depth"}, "°C": [100, 150, 200, 250, 300, 350, 400], "Mo in a cycle": [0.072, 1.7, 11, 14, 2.7, 3.1, 4.0], "Si in a cycle": [0, 0, 0.0074, 0.76, 5.4, 6.3, 8.1], "Mo from the precursor alone": [0.072, 1.7, 11, 13, 0, 0, 0], "where_the_layer_swings_from_cycle_to_cycle_so_that_the_last_ones'_mean_is_given": "275 °C", "at_100_°C_where_the_cycles_give_no_growth": {"left_on_each_nm2": {"F*": 17, "H*": 9.7, "SiF3*": 4.9}, "most_limiting_step": "MoF6* → MoF6(g), in the dose and purge of MoF5. Its barrier on the bare face is 3.16 eV. Made ten times faster both ways, it raises the growth a few cycles later from 0.072 to 0.55, the most of 6 tried that pile up no residue. Over the last 20 of 200 more cycles the mean growth is 0.55 with that haste, and 0.072 without."}}, "optB88-vdW": {"outcomes": {"50 to 250 °C": "unlimited growth, off the film's composition", "275 to 300 °C": "unlimited growth; a dose converts or removes nearly all of the main solid within reach, so the amounts may depend on that assumed depth", "325 to 650 °C": "self-limited growth; a dose converts or removes nearly all of the main solid within reach, so the amounts may depend on that assumed depth"}, "°C": [100, 150, 200, 250, 300, 350, 400], "Mo in a cycle": [160, 760, 640, 310, 7.1, 6.6, 8.7], "Si in a cycle": [0, 0, 0.062, 140, 14, 13, 17], "Mo from the precursor alone": [160, 760, 640, 310, 2.2, 0.59, 0.44]}, "RPBE": {"outcomes": {"50 to 375 °C": "no growth of MoSi2", "400 to 525 °C": "etching", "550 to 650 °C": "etching; a dose converts or removes nearly all of the main solid within reach, so the amounts may depend on that assumed depth"}, "°C": [100, 150, 200, 250, 300, 350, 400], "Mo in a cycle": [0, 0, 0, 0, 0, -0.03, -0.31], "Si in a cycle": [0, -0.023, -0.026, -0.0062, 0, -0.061, -0.63], "Mo from the precursor alone": [0, 0, 0, 0, 0, -0.01, "etches all within reach"], "still_changing_in_the_last_cycle": "150 and 250 °C", "where_the_film_loses_almost_only_Si,_which_can't_last": "125 and 200 to 225 °C", "at_375_°C_where_the_cycles_give_no_growth": {"left_on_each_nm2": {"F*": 7.9, "MoF*": 0.31, "H*": 0.05}}}, "rev-vdW-DF2, if every adsorbate crowds every other": {"50 to 600 °C": "unlimited growth, off the film's composition", "625 °C": "etching", "650 °C": "etching; a dose converts or removes nearly all of the main solid within reach, so the amounts may depend on that assumed depth"}, "rev-vdW-DF2, if a metal atom can join or leave the film with one halogen, as at a kink": {"50 to 275 °C": "unlimited growth, off the film's composition", "300 to 375 °C": "unlimited growth", "400 to 525 °C": "unlimited growth; a dose converts or removes nearly all of the main solid within reach, so the amounts may depend on that assumed depth", "550 to 650 °C": "self-limited growth; a dose converts or removes nearly all of the main solid within reach, so the amounts may depend on that assumed depth"}}, "one_simulated_cycle": {"about": "Cycle 100 of rev-vdW-DF2's simulation at 50 °C, on each nm². Only the largest amounts are given.", "doses": [{"dose": "MoF5", "gases_given_off_less_taken_up": {"MoF6(g)": 160, "MoF5(g)": -120, "[MoF5]2(g)": -36, "[MoF5]3(g)": -0.33}, "left_after_its_purge": {"F*": 12, "H*": 9.7, "SiF3*": 4.9}, "change_in_solids": {"Mo(s)": 32}}, {"dose": "Si3H8", "gases_given_off_less_taken_up": {}, "left_after_its_purge": {"F*": 12, "H*": 9.7, "SiF3*": 4.9}, "change_in_solids": {}}]}, "simulated_window_up_to_400_°C": {"rev-vdW-DF2": "none", "r²SCAN+rVV10": "275 to 400 °C", "optB88-vdW": "325 to 400 °C", "RPBE": "none", "agreement": "The functionals disagree on whether there is one.", "rev-vdW-DF2, if every adsorbate crowds every other": "none", "rev-vdW-DF2, if a metal atom can join or leave the film with one halogen, as at a kink": "none"}}